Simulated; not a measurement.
{"formula": "GaAlBi", "space_group": "P-1", "property": "electric field gradients and quadrupole couplings", "method": {"name": "r²SCAN", "program": "dft", "known_error": "In our tests on 74 crystals, 83 quadrupole couplings of various elements lay typically 10% from the measured ones, and within 25% four times in five, though small ones can be far off."}, "notes": ["The gradients are for atoms at rest. Vzz is the tensor's principal value of largest size. A coupling is the size of eQVzz/h, for the isotope's tabulated quadrupole moment Q (Stone, IAEA, INDC(NDS)-0833, 2021, and for Bi arXiv:2503.19488). The gradients are calculated with harder PAW data than usual, which can change the gradients at elements other than Bi by about a tenth.", "Spin–orbit coupling is left out, which can move the gradients at and beside Bi. In our tests it moved some heavy elements' by next to nothing, and Bi's in Bi₂Se₃ by over half."], "caution": "Some of these results are doubtful; see the notes after them.", "structure": {"cell": {"a": 4.842, "b": 4.729, "c": 6.748, "alpha": 87.86, "beta": 67.92, "gamma": 88.48}, "sites": [["Ga", "2i", 0.1981, 0.38, 0.0947], ["Al", "2i", 0.3001, 0.8878, 0.9044], ["Bi", "2i", 0.2814, 0.7431, 0.4787]], "relaxed_in": "r²SCAN", "starting_structure": "a calculated one from the Alexandria database"}, "values": {"sites": {"Ga": {"Vzz_1e21_V_per_m2": -6.72, "asymmetry": 0.75, "isotope": "69Ga", "quadrupole_coupling_size_MHz": 27.8, "highest_NQR_line_MHz": 15.1}, "Al": {"Vzz_1e21_V_per_m2": 1.57, "asymmetry": 0.87, "isotope": "27Al", "quadrupole_coupling_size_MHz": 5.56, "highest_NQR_line_MHz": 1.5}, "Bi": {"Vzz_1e21_V_per_m2": -24.0, "asymmetry": 0.93, "Vzz_axis": "at 28° to its shortest bond (to Ga)", "isotope": "209Bi", "quadrupole_coupling_size_MHz": 245, "highest_NQR_line_MHz": 37.8}}}, "ground_state": {"method": "r²SCAN", "program": "dft", "energy_above_hull_meV_per_atom": 157, "magnetic_order": "none"}, "notes_on_the_results": {"notes": ["By Löwdin's projections, Bi's p orbital along the axis of Vzz holds 1.04 electrons, and the two across it 0.99 each on average. These counts move charge from anions to cations, so they compare only between sites with like neighbours, and to about 0.03 electron. In our tests an imbalance of under 0.2 electron followed the gradient poorly.", "At Ga and Al, a coarser mesh of k-points may change the gradient by up to a quarter, or by 0.04 × 10²¹ V/m² where it is small.", "Where the asymmetry is near 1, Vzz's sign and axis say little."]}, "run_times": {"this_property": ["r²SCAN single point with electric field gradients, 2 runs (6 atoms, 800 eV cutoff): 78 s (1,344 k-points) and 2.0 min (2,808 k-points) on 16 vCPUs (Intel Xeon).", "r²SCAN single point (6 atoms, 648 k-points): 15 s on 16 vCPUs (Intel Xeon).", "Together these used 57 vCPU-minutes."]}}